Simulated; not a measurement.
{"formula": "Pt9Si2Sb", "space_group": "P4/mmm", "property": "electric field gradients and quadrupole couplings", "method": {"name": "r²SCAN", "program": "dft", "known_error": "These runs use's own PAW data, which differ from the ground state's."}, "notes": ["The gradients are for atoms at rest. Vzz is the tensor's principal value of largest size. A coupling is the size of eQVzz/h, for the isotope's tabulated quadrupole moment Q (Stone, IAEA, INDC(NDS)-0833, 2021). A site's number counts its element's sites in the structure's order.", "Spin–orbit coupling is left out, which can move the gradients at and beside Pt and Sb. In our tests it moved some heavy elements' by next to nothing, and Bi's in Bi₂Se₃ by over half."], "caution": "Some of these results are doubtful; see the notes after them.", "structure": {"cell": {"a": 3.953, "c": 11.758}, "sites": [["Pt", "1a", 0, 0, 0], ["Pt", "2e", 0, 0.5, 0.5], ["Pt", "2g", 0, 0, 0.3392], ["Pt", "4i", 0, 0.5, 0.18], ["Si", "2h", 0.5, 0.5, 0.3393], ["Sb", "1c", 0.5, 0.5, 0]], "relaxed_in": "r²SCAN", "starting_structure": "a guess, made by putting other elements into a known structure and scaling its cell"}, "values": {"sites": {"Pt1": {"Vzz_1e21_V_per_m2": -18.5, "asymmetry": 0.0, "Vzz_axis": "along c"}, "Pt2": {"Vzz_1e21_V_per_m2": -20.1, "asymmetry": 0.13, "Vzz_axis": "at right angles to c"}, "Pt3": {"Vzz_1e21_V_per_m2": -20.4, "asymmetry": 0.0, "Vzz_axis": "along c"}, "Pt4": {"Vzz_1e21_V_per_m2": -20.0, "asymmetry": 0.17, "Vzz_axis": "at right angles to c"}, "Si": {"Vzz_1e21_V_per_m2": -0.58, "asymmetry": 0.0}, "Sb": {"Vzz_1e21_V_per_m2": 5.97, "asymmetry": 0.0, "isotope": "121Sb", "quadrupole_coupling_size_MHz": 78.3, "highest_NQR_line_MHz": 23.5}}}, "ground_state": {"method": "r²SCAN", "program": "dft", "energy_above_hull_meV_per_atom": 262, "magnetic_order": "none"}, "notes_on_the_results": {"notes": ["By Löwdin's projections in the DFT code, Pt2's d orbitals hold 9.01 electrons, and dxy + dx²−y² − (dxz + dyz)/2 − dz² is −0.02, with z along the axis of Vzz; Pt3's d orbitals hold 9.01 electrons, and dxy + dx²−y² − (dxz + dyz)/2 − dz² is −0.02, with z along the axis of Vzz; Pt4's d orbitals hold 9.06 electrons, and dxy + dx²−y² − (dxz + dyz)/2 − dz² is −0.02, with z along the axis of Vzz. These counts move charge from anions to cations, so they compare only between sites with like neighbours, and to about 0.03 electron. A positive imbalance makes Vzz more positive, but uneven p orbitals, which aren't counted, often outweigh it.", "The gradient at Pt1, Pt2, Pt3 and Pt4 is what is left of large parts that cancel.", "At Si and Sb, a coarser mesh of k-points may change the gradient by up to a quarter, or by 0.04 × 10²¹ V/m² where it is small.", "We haven't compared a gradient at Pt1, Pt2, Pt3 and Pt4 with measurement, so the known error doesn't cover it."]}, "run_times": {"this_property": ["r²SCAN single point with electric field gradients (12 atoms, 1,014 k-points): 42 s on 4 vCPUs (Intel Xeon).", "r²SCAN single point with electric field gradients on a coarser k-mesh as a check (12 atoms, 486 k-points): 20 s on 4 vCPUs (Intel Xeon).", "r²SCAN single point (12 atoms, 486 k-points): 32 s on 4 vCPUs (AMD EPYC).", "Together these used 6.3 vCPU-minutes."]}}